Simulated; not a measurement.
{"formula": "TiMo2Se4S2", "space_group": "P3m1", "property": "electric field gradients and quadrupole couplings", "method": {"name": "r²SCAN+rVV10", "program": "dft", "known_error": "In our tests on 74 crystals, 83 quadrupole couplings of various elements lay typically 10% from the measured ones, and within 25% four times in five, though small ones can be far off."}, "notes": ["The gradients are for atoms at rest. Vzz is the tensor's principal value of largest size. A coupling is the size of eQVzz/h, for the isotope's tabulated quadrupole moment Q (Stone, IAEA, INDC(NDS)-0833, 2021). A site's number counts its element's sites in the structure's order."], "caution": "The crystal's structure or ground state is in some doubt; see the notes after the results.", "values": {"sites": {"Ti": {"Vzz_1e21_V_per_m2": -5.3, "asymmetry": 0.0, "Vzz_axis": "along c", "isotope": "49Ti", "quadrupole_coupling_size_MHz": 31.7, "highest_NQR_line_MHz": 6.79}, "Mo1": {"Vzz_1e21_V_per_m2": -7.0, "asymmetry": 0.0, "isotope": "95Mo", "quadrupole_coupling_size_MHz": 3.72, "highest_NQR_line_MHz": 1.12}, "Mo2": {"Vzz_1e21_V_per_m2": -7.05, "asymmetry": 0.0, "isotope": "95Mo", "quadrupole_coupling_size_MHz": 3.75, "highest_NQR_line_MHz": 1.12}, "Se1": {"Vzz_1e21_V_per_m2": -9.89, "asymmetry": 0.0}, "Se2": {"Vzz_1e21_V_per_m2": -10.6, "asymmetry": 0.0}, "Se3": {"Vzz_1e21_V_per_m2": -10.9, "asymmetry": 0.0}, "Se4": {"Vzz_1e21_V_per_m2": -9.94, "asymmetry": 0.0}, "S1": {"Vzz_1e21_V_per_m2": -3.81, "asymmetry": 0.0, "isotope": "33S", "quadrupole_coupling_size_MHz": 6.39, "highest_NQR_line_MHz": 3.19}, "S2": {"Vzz_1e21_V_per_m2": -3.81, "asymmetry": 0.0, "isotope": "33S", "quadrupole_coupling_size_MHz": 6.4, "highest_NQR_line_MHz": 3.2}}}, "structure": {"cell": {"a": 3.315, "c": 19.614}, "sites": [["Ti", "1a", 0, 0, 0], ["Mo", "1a", 0, 0, 0.348], ["Mo", "1b", "1/3", "2/3", 0.6791], ["Se", "1a", 0, 0, 0.595], ["Se", "1a", 0, 0, 0.7635], ["Se", "1b", "1/3", "2/3", 0.2637], ["Se", "1b", "1/3", "2/3", 0.4322], ["S", "1b", "1/3", "2/3", 0.0764], ["S", "1b", "1/3", "2/3", 0.9233]], "relaxed_in": "r²SCAN+rVV10", "starting_structure": "a calculated one from the Alexandria database"}, "ground_state": {"method": "r²SCAN+rVV10", "program": "dft", "energy_above_hull_meV_per_atom": 70, "magnetic_order": "none"}, "notes_on_the_results": {"notes": ["At Mo1, Mo2, Se1, Se2, Se3, Se4, S1 and S2, a coarser mesh of k-points may change the gradient by up to a quarter, or by 0.04 × 10²¹ V/m² where it is small.", "The remaining notes are on the crystal's structure and ground state.", "The ground state's bands, in r²SCAN+rVV10, touch or overlap only slightly, and that functional can close a real gap."]}, "run_times": {"this_property": ["r²SCAN+rVV10 single point with electric field gradients, 2 runs (9 atoms): 20 s (1,444 k-points) and 30 s (2,940 k-points) on 16 vCPUs (AMD EPYC)."]}}